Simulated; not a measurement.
{"formula": "Na5GaGe2", "space_group": "P2_1/m", "property": "effective masses", "method": {"name": "r²SCAN without spin–orbit coupling or phonons, as the bare bands' conductivity masses, averaged over each edge's carriers at 300 K", "program": "The DFT code and BoltzTraP2 26.3.1", "known_error": "In our tests against HSE06 with spin–orbit coupling, r²SCAN's mean masses were 8% off for the electrons of 12 semiconductors and 13% off for the holes of nine, which were mostly too light."}, "notes": ["A carrier's mass is the harmonic mean over directions.", "The distance to the next band is the least at one k-point, among the states within 0.1 eV of the edge.", "Coordinates of k are in the reciprocal axes of the conventional cell."], "caution": "The crystal's structure or ground state is in some doubt; see the notes after the results.", "values": {"electron_mass_mₑ": 0.16, "electron_masses_by_direction_mₑ": {"at 26° from [101]": 0.13, "along b": 0.16, "at 4° from [10−1]": 0.22}, "electron_density_of_states_mass_mₑ": 0.16, "effective_density_of_conduction_states_at_300_K_per_cm3": 1.6e+18, "conduction_bottom_at": "Γ", "distance_to_the_next_conduction_band_eV": 0.44, "hole_mass_mₑ": 1.0, "hole_masses_by_direction_mₑ": {"along b": 0.78, "at 5° from the normal to the ab plane": 0.88, "at 5° from a": 2.1}, "hole_density_of_states_mass_mₑ": 2.0, "effective_density_of_valence_states_at_300_K_per_cm3": 7.2e+19, "valence_top_at": "near k = (0.19, 0, −0.48)", "distance_to_the_next_valence_band_eV": 0.0}, "structure": {"cell": {"a": 5.586, "b": 9.226, "c": 8.24, "beta": 98.03}, "sites": [["Na", "2e", 0.0665, 0.25, 0.4828], ["Na", "4f", 0.1808, 0.573, 0.8853], ["Na", "4f", 0.4052, 0.5768, 0.3108], ["Ga", "2e", 0.3101, 0.25, 0.0947], ["Ge", "2e", 0.07, 0.25, 0.8396], ["Ge", "2e", 0.5398, 0.25, 0.3548]], "relaxed_in": "r²SCAN", "starting_structure": "a calculated one from the Materials Project"}, "ground_state": {"method": "r²SCAN", "program": "dft", "energy_above_hull_meV_per_atom": 0, "magnetic_order": "none"}, "notes_on_the_results": {"notes": ["The remaining notes are on the crystal's structure and ground state.", "In r²SCAN, a gap as narrow as this crystal's is often half the real one, or less."]}, "run_times": {"this_property": ["r²SCAN single point with band energies, 6 runs (16 atoms, 60 k-points): from 11 s (bands at 48 k-points) to 48 s (bands at 320 k-points) on 16 vCPUs, summing to 2.3 min.", "r²SCAN single point with band energies (16 atoms, 60 k-points, bands at 1 k-point): 17 s on 4 vCPUs (AMD EPYC).", "BoltzTraP2, band interpolation and Boltzmann transport (16 atoms, 5 bands, 816 irreducible k-points): 21 s on 4 vCPUs (AMD EPYC).", "Together these used 40 vCPU-minutes."]}}